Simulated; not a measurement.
{"formula": "Y2RhIrAl", "space_group": "Imm2", "property": "plasma frequency and Fermi velocity", "method": {"name": "r²SCAN", "program": "The DFT code and BoltzTraP2 26.3.1", "known_error": "In our tests on 28 metals, its plasma frequencies missed the measured ones by 13% in the median and were mostly too high, most of all in the magnets Fe and FeSn, at 1.7 and 2.6 times the measured."}, "notes": ["BoltzTraP2 interpolated the bands from 2325 irreducible k-points. The sums over the Fermi surface are at 300 K, without spin–orbit coupling. The plasma frequency is Drude's, unscreened. All electrons are taken to have one mean free path λ, which isn't calculated. Correlations that make electrons heavier are left out."], "values": {"plasma_frequency_eV": 3.51, "rms_fermi_velocity_1e5_m_per_s": 4.39, "resistivity_times_mean_free_path_1e-16_ohm_m2": 19.8, "lowest_plasma_frequency_eV": 2.37, "highest_plasma_frequency_eV": 4.88, "resistivity_times_mean_free_path_along_best_axis_1e-16_ohm_m2": 12.0, "resistivity_times_mean_free_path_along_worst_axis_1e-16_ohm_m2": 33.2}, "structure": {"cell": {"a": 4.077, "b": 8.465, "c": 5.833}, "sites": [["Y", "4d", 0, 0.3019, 0], ["Rh", "2a", 0, 0, 0.2526], ["Ir", "2a", 0, 0, 0.7408], ["Al", "2b", 0, 0.5, 0.4956]], "relaxed_in": "r²SCAN", "starting_structure": "a calculated one from the Open Quantum Materials Database"}, "ground_state": {"method": "r²SCAN", "program": "dft", "energy_above_hull_meV_per_atom": 0, "magnetic_order": "none"}, "notes_on_the_results": {"notes": ["The plasma frequency is 4.88 eV along a, 2.75 along b and 2.37 along c, with a root mean square of 3.51. On their own k-mesh, these sums have 0.49 states per eV and atom at the Fermi level.", "The resistivity times λ is 12.0 × 10⁻¹⁶ Ω m² along a, 26.6 along b and 33.2 along c, with a harmonic mean of 19.8."]}, "run_times": {"this_property": ["r²SCAN single point with band energies, 5 runs (5 atoms, 576 k-points): from 22 s (bands at 136 k-points) to 35 s (bands at 320 k-points) on 4 vCPUs (AMD EPYC), summing to 2.5 min.", "r²SCAN single point with band energies, 2 runs (5 atoms, 576 k-points): 14 s (bands at 911 k-points) and 26 s (bands at 2,325 k-points) on 16 vCPUs (AMD EPYC).", "BoltzTraP2, band interpolation and Boltzmann transport, 4 runs (5 atoms, 5 bands): from 6 s (136 irreducible k-points) to 42 s (2,325 irreducible k-points) on 4 vCPUs (AMD EPYC), summing to 66 s.", "Together these used 25 vCPU-minutes."]}}